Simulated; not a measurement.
{"formula": "RbFeOsO6", "space_group": "P312", "property": "refractive index and optical absorption", "method": {"name": "r²SCAN+U by independent particles, moved to HSE06's gap, without excitons, local fields, phonons or spin–orbit coupling", "program": "dft", "known_error": "We have no test on magnets, and in our tests on 54 other crystals with direct gaps over 1.2 eV, it missed the refractive index measured below the gap by 3% on average."}, "notes": ["The onsets share the error of HSE06's gap. In our tests on 44 magnetic insulators of 3d metals, HSE06 missed the measured gap, mostly an edge of absorption, by 0.7 eV on average, and was usually too wide.", "The remaining notes are on the crystal's structure and ground state.", "In our tests on oxides, the gap in r²SCAN with a U missed measured ones by 0.5 eV on average, and was about as often too wide as too narrow.", "r²SCAN+U can choose the wrong magnetic order, or give one to a crystal that really has none."], "caution": "Some of these results are doubtful; see the notes after them.", "values": {"refractive_index_at_long_wavelengths": 2.32, "electronic_permittivity": 5.38, "refractive_index_at_589_nm": 2.76, "refractive_index_at_589_nm_by_polarisation": {"across c": 2.95, "along c": 2.35}, "birefringence_at_long_wavelengths": 0.282, "birefringence_at_589_nm": 0.622, "abbe_number": null, "onset_of_direct_absorption_at_1_per_μm_eV": 1.74, "onset_above_band_gap_eV": 0.07, "onset_of_direct_absorption_at_10_per_μm_eV": 2.12, "direct_absorption_at_589_nm_per_μm": 9.1, "efficiency_of_an_ideal_solar_cell_0.5_μm_thick_by_direct_absorption_percent": 26.6}, "structure": {"cell": {"a": 5.229, "c": 6.152}, "sites": [["Rb", "1a", 0, 0, 0], ["Fe", "1d", "1/3", "2/3", 0.5], ["Os", "1f", "2/3", "1/3", 0.5], ["O", "6l", 0.412, 0.022, 0.6752]], "relaxed_in": "r²SCAN+U (U = 2.5 eV on Fe)", "starting_structure": "a calculated one from the Alexandria database"}, "ground_state": {"method": "r²SCAN+U", "program": "dft", "energy_above_hull_meV_per_atom": 115, "magnetic_order": "antiferromagnetic"}, "notes_on_the_results": {"notes": ["Every transition is moved up by 0.92 eV, which makes the least direct gap 1.74 eV, as in HSE06. The band gap in HSE06 is 1.68 eV, and without phonons nothing is absorbed between the two.", "The transition across r²SCAN+U's least direct gap is weak: its Kane energy 2|p|²/m is 0.06 eV, as a mean over polarisations (0.09 across c and 0.00 along c). No transition at that point up to 3.0 eV higher has a mean Kane energy of 1 eV.", "Some polarisation reaches 1 per μm at 1.74 eV, and at 2.19 eV all of them do, a spread of 0.45 eV. By axis, it is first reached at 1.74 eV across c and 2.19 eV along c.", "Up to 9 eV, the mean ε₂, smoothed by 0.1 eV, has peaks of 3.0 at 2.2 eV, 9.0 at 4.0 eV, 5.3 at 5.7 eV and 1.4 at 7.4 eV.", "Light of 589 nm lies above the direct gap, so the index there is the real part of a complex one, which we haven't tested and which can change fast with the wavelength. The mean index doesn't rise from 656 nm to 486, where it is 2.74 and 2.37, so it has no Abbe number.", "Sunlight (AM1.5G) offers 23.2 mA/cm² above the band gap of 1.68 eV, of which a film 500 nm thick on a mirror, with no reflection at its front, absorbs 21.0 by direct transitions. With only the radiative loss of a perfect absorber with that gap, a film's efficiency would be 26.6%. That is as uncertain as the absorption near the edge.", "The shift exceeds the gap that it corrects, so the strength of the absorption near the edge is uncertain. Where that absorption is strong, the index is uncertain too, even at long wavelengths. In a magnet one shift for all transitions is crude, and those within an ion's own shell, which colour many such crystals, are missing. If p, d or f levels of Os form a band edge, spin–orbit coupling mixes them, which can brighten a weak or forbidden transition, though not one that parity forbids, and can shrink the spread between polarisations.", "The order of its spins splits polarisations that the given structure makes alike, so the spread of the onsets is unsure, and the birefringence may owe something to that order."]}, "run_times": {"this_property": ["HSE06 single point with band energies (18 atoms, 24 k-points, bands at 5 k-points, spin-polarised): 58 s on 16 vCPUs (Intel Xeon).", "r²SCAN+U single point with independent-particle optics (18 atoms, 162 k-points, 157 bands, k·p interpolation between the k-points, spin-polarised): 3.0 min on 16 vCPUs (Intel Xeon).", "r²SCAN+U single point with independent-particle optics (18 atoms, 162 k-points, 1 k-point for the optics, 45 empty bands, spin-polarised): 53 s on 16 vCPUs (Intel Xeon).", "Together these used 77 vCPU-minutes."]}}